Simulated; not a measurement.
{"material": "amorphous SiO₂/largely crystalline HfO₂ with an oxide layer of 75% Ga and 25% Nb", "family": "dipole layers between amorphous silica and largely crystalline hafnia", "design": {"dopant": "Nb", "codopant": "Ga", "share": 75}, "added_cations_1e14_per_cm2": {"Ga": 5.44, "Nb": 1.81}, "method": "Learned potentials made this structure. NEP89 quenched the two films, and PET-MAD relaxed them, and then, with every mass set to 25 u, melted the middle of the stack at 5000 K, held it at 3200 K for 4.5 ps, cooled it to 1400 K in 9 ps and then to 100 K, and relaxed it. r²SCAN at 500 eV (PAW, Γ point, dipole correction) then relaxed it for up to 12 steps, towards 0.12 eV/Å. Atoms tagged 0 stayed where the potentials put them, and those tagged 2 moved as one body. The undoped stacks' and crystalline oxides' values were calculated beforehand in the DFT code, with the same PAW files. A threshold shift is the vacuum step of a blank, which is the same stack with a layer of HfO₂, less this stack's.", "check_against_measurements": "This method missed its check: for six elements, differences between mean shifts were 0.32 V off, where 0.25 was allowed and predicting no change gives 0.44. That supports a large change's direction, and not its size. The other quantities are unchecked. No measured shift was compared for Ga. No measured shift was compared for Nb.", "limits": "There is no silicon channel, gate metal or fixed charge, and the layer was put at the interface by hand. The potentials have no explicit long-range electrostatics. PET-MAD's energies favour large dipoles more than r²SCAN's do, so it probably exaggerates differences between layers. The slab's free faces can set its gap. The melt's height is fixed by an assumed volume for each oxide, which the added thickness mostly repeats.", "note": "This is one small glass. Its step scatters from glass to glass by 0.6 to 1.2 V, depending on the layer, so only the mean of many is a prediction. A state's shares are as the DFT code divides it among the atoms, and another division would give other shares.", "zero_of_the_shifts": "The blank only adds HfO₂ to HfO₂, which should shift nothing, yet its vacuum step lies 0.26 ± 0.05 V from that of the stack with no layer, for an unknown cause. So the zero of these shifts is unsure by about that much, and those from the blank were mostly more negative than the measured ones.", "threshold_shift_of_all_cells_V": {"mean": 0.107, "standard_error": 0.062, "cells": 126, "mean_from_the_stack_with_no_layer": 0.369}, "r2SCAN": {"vacuum_step_hafnia_less_silica_eV": -2.073, "slab_gap_eV": 3.383, "highest_filled_state_shares": {"Si": 0.03, "O": 0.96, "Hf": 0.0, "Ga": 0.01, "Nb": 0.0}, "lowest_empty_state_shares": {"Si": 0.0, "O": 0.42, "Hf": 0.48, "Ga": 0.09, "Nb": 0.0}, "threshold_shift_V": 0.825, "largest_force_left_eV_per_angstrom": 0.058, "dopants": {"Ga": {"effective_coordination_number": 3.84, "oxygen_bond_angstrom": 1.845, "share_of_its_oxygens_on_Si": 0.52, "share_of_its_oxygens_on_Hf": 0.48}, "Nb": {"effective_coordination_number": 4.05, "oxygen_bond_angstrom": 1.865, "share_of_its_oxygens_on_Si": 0.11, "share_of_its_oxygens_on_Hf": 0.67}}, "Si_O_Si_bridges": 42, "oxygens_on_one_Si": 13, "O_O_bonds": 0}, "structure_from_the_learned_potentials": {"cell_angstrom": [10.5, 10.5, 29.0], "elements": "Si O O O O O O Si O Si O O Si O Si Si O O O O O O O Si O Si Si Si O Si O O Si O Si O O O Si Si O O O O O O Si Si O O O O O O Si Si O O O O O Si Si O O O O Si O Si O Si Hf O O Hf O O Hf Hf Hf O O Hf O O Hf O O O O O O Hf Hf O O Hf O O O O O O O O Hf O O Hf O O Hf Hf O O Hf O O O O O O Hf O Hf O O O Hf O O O Hf Hf Hf Hf O O O O O Hf Hf O O O O Ga Ga O O O Nb O O O Ga Ga O Nb O O Ga Ga O", "tags": "1110101010101110100110010101011000111110100101100001110011010011010000012111122211122211212122121112111211122212212212112221211112122121212122221111111111111111111111", "positions_angstrom": [[10.135, 2.64, 13.498], [2.223, 0.146, 11.347], [0.456, 7.063, 13.167], [4.388, 4.452, 6.215], [2.676, 7.372, 12.078], [7.135, 4.186, 6.148], [2.461, 3.248, 12.482], [8.097, 5.47, 6.524], [3.663, 3.298, 15.396], [2.338, 1.19, 5.96], [6.508, 1.268, 9.963], [5.652, 2.505, 7.593], [4.506, 7.884, 9.527], [5.234, 7.796, 10.946], [9.873, 8.311, 13.083], [0.326, 8.301, 8.585], [0.286, 9.525, 12.631], [5.387, 7.601, 8.193], [7.51, 8.94, 7.126], [7.245, 9.385, 10.456], [6.057, 6.956, 16.534], [2.685, 3.723, 7.928], [7.8, 0.941, 7.717], [2.538, 3.911, 11.023], [9.202, 10.196, 5.571], [6.41, 0.096, 11.117], [0.176, 9.542, 5.902], [2.324, 6.965, 13.647], [9.549, 5.746, 5.823], [3.525, 0.125, 10.39], [8.812, 7.897, 11.932], [5.148, 8.707, 5.931], [6.307, 1.23, 8.364], [0.181, 9.492, 7.516], [2.187, 6.861, 10.58], [7.047, 4.27, 10.499], [9.385, 8.436, 9.336], [7.506, 6.754, 9.937], [7.303, 5.296, 9.265], [5.132, 10.328, 6.187], [6.609, 4.107, 15.853], [1.743, 5.409, 5.987], [5.978, 4.854, 8.429], [4.167, 4.11, 10.74], [0.517, 6.892, 7.794], [3.474, 1.453, 9.457], [5.68, 4.172, 11.453], [0.481, 6.482, 6.22], [0.49, 7.967, 5.435], [2.345, 2.781, 5.502], [3.814, 0.568, 5.642], [3.388, 6.711, 9.516], [3.657, 9.291, 9.465], [1.72, 5.339, 10.885], [2.765, 4.144, 6.357], [6.256, 7.944, 6.862], [5.874, 2.814, 12.288], [9.204, 8.417, 14.535], [8.501, 5.274, 8.099], [4.815, 0.028, 11.391], [6.557, 0.323, 5.524], [7.849, 10.387, 6.455], [1.318, 0.263, 12.674], [1.235, 8.016, 9.924], [1.267, 0.123, 5.33], [1.602, 2.965, 10.012], [5.297, 0.058, 7.813], [2.272, 2.344, 8.673], [1.971, 1.234, 7.543], [5.749, 4.013, 7.039], [7.004, 6.656, 6.244], [8.245, 8.11, 10.413], [9.928, 2.187, 23.235], [1.6, 0.807, 19.996], [0.388, 6.185, 18.767], [10.214, 1.97, 19.79], [9.274, 5.586, 15.187], [3.53, 3.936, 23.661], [2.087, 7.434, 22.14], [4.678, 5.684, 23.228], [2.792, 2.045, 18.939], [7.943, 7.184, 20.058], [2.639, 7.722, 19.965], [9.926, 5.686, 23.243], [5.928, 5.685, 21.643], [5.97, 0.434, 23.609], [0.323, 1.823, 16.669], [10.052, 4.06, 12.754], [8.778, 7.437, 23.67], [0.91, 8.552, 16.992], [8.781, 0.443, 23.67], [4.301, 0.597, 19.631], [8.779, 3.935, 23.665], [4.676, 9.181, 23.233], [7.714, 10.463, 18.006], [0.677, 9.179, 21.658], [0.284, 1.514, 12.573], [5.295, 2.68, 16.184], [2.251, 1.118, 17.055], [0.721, 3.938, 23.608], [0.122, 0.064, 15.787], [6.149, 9.207, 18.61], [6.275, 3.968, 19.838], [3.205, 9.183, 21.846], [0.92, 2.819, 18.465], [8.569, 8.599, 17.594], [4.268, 7.415, 15.945], [8.457, 2.187, 21.846], [0.721, 0.436, 23.608], [7.343, 7.436, 22.136], [6.153, 8.31, 13.663], [3.529, 7.434, 23.66], [9.928, 9.185, 23.245], [9.365, 5.697, 19.8], [8.456, 9.188, 21.859], [3.202, 5.684, 21.844], [4.286, 8.972, 19.53], [0.684, 2.185, 21.652], [3.259, 3.912, 19.985], [7.011, 0.289, 12.66], [0.676, 5.689, 21.656], [3.208, 2.183, 21.851], [5.97, 3.941, 23.608], [5.88, 2.032, 19.47], [3.53, 0.432, 23.664], [1.902, 7.26, 18.154], [3.458, 8.808, 17.667], [7.297, 10.011, 15.912], [3.096, 6.239, 16.988], [7.344, 0.437, 22.142], [4.001, 6.707, 14.037], [8.455, 5.687, 21.855], [5.969, 7.431, 23.604], [6.921, 7.358, 18.291], [7.341, 3.937, 22.136], [2.209, 9.893, 15.834], [4.676, 2.184, 23.24], [2.185, 0.287, 14.047], [5.93, 2.191, 21.658], [9.583, 0.881, 18.191], [0.72, 7.436, 23.618], [5.93, 9.18, 21.651], [2.092, 3.934, 22.135], [2.093, 0.433, 22.137], [2.217, 8.104, 14.822], [9.267, 3.195, 16.81], [9.316, 3.744, 19.987], [6.671, 1.622, 17.579], [2.425, 3.647, 14.209], [9.754, 8.885, 16.19], [0.691, 2.848, 14.826], [1.81, 5.43, 14.189], [4.455, 9.558, 15.416], [8.295, 4.642, 16.412], [4.496, 2.693, 18.03], [5.14, 6.868, 19.329], [8.196, 5.63, 18.031], [10.449, 5.434, 13.799], [4.774, 5.127, 20.02], [8.668, 2.29, 14.095], [6.112, 9.927, 14.55], [5.795, 5.393, 12.478], [7.434, 0.733, 19.937], [5.245, 7.073, 12.592], [7.048, 2.06, 13.348], [5.854, 1.434, 14.701]]}, "structure_after_r2SCAN": {"cell_angstrom": [10.5, 10.5, 29.0], "elements": "Si O O O O O O Si O Si O O Si O Si Si O O O O O O O Si O Si Si Si O Si O O Si O Si O O O Si Si O O O O O O Si Si O O O O O O Si Si O O O O O Si Si O O O O Si O Si O Si Hf O O Hf O O Hf Hf Hf O O Hf O O Hf O O O O O O Hf Hf O O Hf O O O O O O O O Hf O O Hf O O Hf Hf O O Hf O O O O O O Hf O Hf O O O Hf O O O Hf Hf Hf Hf O O O O O Hf Hf O O O O Ga Ga O O O Nb O O O Ga Ga O Nb O O Ga Ga O", "tags": "1110101010101110100110010101011000111110100101100001110011010011010000012111122211122211212122121112111211122212212212112221211112122121212122221111111111111111111111", "positions_angstrom": [[9.965, 2.767, 13.239], [2.117, 0.167, 11.23], [0.344, 7.193, 12.972], [4.388, 4.452, 6.215], [2.634, 7.379, 11.99], [7.135, 4.186, 6.148], [2.386, 3.318, 12.386], [8.097, 5.47, 6.524], [3.416, 3.403, 15.272], [2.338, 1.19, 5.96], [6.469, 1.304, 9.96], [5.652, 2.505, 7.593], [4.446, 7.906, 9.465], [5.161, 7.82, 10.886], [9.734, 8.425, 12.947], [0.326, 8.301, 8.585], [0.088, 9.672, 12.482], [5.387, 7.601, 8.193], [7.51, 8.94, 7.126], [7.158, 9.409, 10.329], [5.852, 7.048, 16.324], [2.685, 3.723, 7.928], [7.8, 0.941, 7.717], [2.452, 3.958, 10.925], [9.202, 10.196, 5.571], [6.33, 0.086, 11.044], [0.176, 9.542, 5.902], [2.15, 7.037, 13.538], [9.549, 5.746, 5.823], [3.458, 0.132, 10.332], [8.662, 7.949, 11.848], [5.148, 8.707, 5.931], [6.307, 1.23, 8.364], [0.181, 9.492, 7.516], [2.133, 6.875, 10.5], [6.996, 4.31, 10.515], [9.357, 8.423, 9.29], [7.438, 6.775, 9.873], [7.295, 5.298, 9.255], [5.132, 10.328, 6.187], [6.366, 4.238, 15.584], [1.743, 5.409, 5.987], [5.978, 4.854, 8.429], [4.064, 4.183, 10.61], [0.517, 6.892, 7.794], [3.483, 1.492, 9.453], [5.555, 4.218, 11.365], [0.481, 6.482, 6.22], [0.49, 7.967, 5.435], [2.345, 2.781, 5.502], [3.814, 0.568, 5.642], [3.322, 6.738, 9.427], [3.593, 9.314, 9.388], [1.616, 5.372, 10.781], [2.765, 4.144, 6.357], [6.256, 7.944, 6.862], [5.671, 2.833, 12.161], [9.051, 8.495, 14.388], [8.501, 5.274, 8.099], [4.738, 0.01, 11.342], [6.557, 0.323, 5.524], [7.849, 10.387, 6.455], [1.15, 0.384, 12.501], [1.208, 8.078, 9.924], [1.267, 0.123, 5.33], [1.531, 2.958, 9.964], [5.297, 0.058, 7.813], [2.272, 2.344, 8.673], [1.971, 1.234, 7.543], [5.749, 4.013, 7.039], [7.004, 6.656, 6.244], [8.166, 8.137, 10.313], [9.522, 2.34, 22.983], [1.262, 0.981, 19.745], [0.109, 6.3, 18.547], [9.925, 2.13, 19.499], [9.04, 5.71, 14.902], [3.124, 4.088, 23.41], [1.681, 7.587, 21.888], [4.272, 5.837, 22.976], [2.495, 2.2, 18.666], [7.648, 7.342, 19.841], [2.339, 7.864, 19.732], [9.52, 5.839, 22.992], [5.522, 5.838, 21.391], [5.564, 0.587, 23.358], [0.037, 1.974, 16.404], [9.885, 4.183, 12.486], [8.372, 7.59, 23.419], [0.647, 8.707, 16.809], [8.375, 0.596, 23.418], [3.977, 0.744, 19.388], [8.373, 4.088, 23.414], [4.27, 9.334, 22.982], [7.424, 10.605, 17.801], [0.271, 9.332, 21.407], [0.147, 1.651, 12.327], [5.083, 2.799, 15.958], [1.966, 1.268, 16.834], [0.315, 4.09, 23.356], [-0.14, 0.206, 15.562], [5.846, 9.346, 18.368], [6.019, 4.119, 19.626], [2.799, 9.336, 21.594], [0.631, 2.988, 18.2], [8.318, 8.75, 17.445], [4.051, 7.551, 15.815], [8.051, 2.34, 21.594], [0.315, 0.589, 23.356], [6.937, 7.589, 21.885], [5.933, 8.357, 13.576], [3.123, 7.587, 23.409], [9.522, 9.338, 22.994], [9.07, 5.839, 19.576], [8.05, 9.341, 21.607], [2.796, 5.838, 21.593], [3.99, 9.125, 19.296], [0.278, 2.338, 21.401], [3.011, 4.059, 19.738], [6.913, 0.314, 12.578], [0.27, 5.842, 21.405], [2.802, 2.336, 21.6], [5.564, 4.094, 23.357], [5.565, 2.186, 19.224], [3.124, 0.585, 23.413], [1.618, 7.374, 17.934], [3.174, 8.944, 17.439], [7.133, 10.137, 15.719], [2.865, 6.36, 16.829], [6.938, 0.59, 21.89], [3.803, 6.728, 13.982], [8.049, 5.84, 21.604], [5.563, 7.584, 23.352], [6.672, 7.508, 18.074], [6.935, 4.09, 21.885], [1.975, 10.015, 15.662], [4.27, 2.337, 22.989], [1.98, 0.431, 13.892], [5.524, 2.344, 21.406], [9.27, 1.048, 17.92], [0.314, 7.59, 23.366], [5.524, 9.333, 21.4], [1.686, 4.087, 21.884], [1.687, 0.586, 21.886], [2.034, 8.221, 14.663], [8.993, 3.373, 16.549], [9.032, 3.896, 19.758], [6.389, 1.758, 17.354], [2.204, 3.767, 14.078], [9.491, 9.065, 16.029], [0.474, 2.982, 14.597], [1.572, 5.528, 14.062], [4.246, 9.696, 15.252], [8.034, 4.828, 16.143], [4.227, 2.842, 17.799], [4.862, 7.015, 19.078], [7.944, 5.785, 17.79], [10.24, 5.56, 13.54], [4.494, 5.273, 19.731], [8.52, 2.392, 13.865], [5.912, 10.007, 14.379], [5.618, 5.415, 12.426], [7.086, 0.862, 19.718], [5.044, 7.091, 12.522], [6.882, 2.122, 13.198], [5.655, 1.522, 14.523]]}, "run_times": ["melt and quench of 2 cells with the learned potential PET-MAD, 64 runs (166 atoms): 2,062 to 4,913 s each on 4 vCPUs (AMD EPYC, Intel Xeon).", "r²SCAN relaxation, 128 runs (166 atoms): 105 to 1,262 s each on 16 vCPUs (AMD EPYC, Intel Xeon).", "HSE06 single point, 4 runs (166 atoms): 441 to 734 s each on 16 vCPUs (AMD EPYC)."]}